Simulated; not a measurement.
{"formula": "Ag2AlBS4", "space_group": "I-4", "property": "vacancy", "of": {"defect": "Al vacancy", "charge": 0}, "method": {"name": "r²SCAN supercell, relaxed in a fixed cell", "program": "dft", "known_error": "In 25 pure metals the vacancy's energy was 0.3 eV from the measured one on average and up to 1.1 eV off, and five vacancies other than O's in compounds with a gap were 0.2 to 1.1 eV too low; no alloy or metallic compound was checked, and of magnetic compounds only two oxides, whose O vacancies were 0.3 and 0.9 eV too high."}, "notes": ["It is in a supercell of 64 atoms that repeats every 11.2 Å.", "In the compound the chemical potential of Al is at most its element's, and wherever it is lower, the vacancy costs less by as much.", "Only the neutral defect was calculated, though in a crystal with a gap a charged one may cost less.", "The remaining notes are on the crystal's structure and ground state.", "r²SCAN puts Cu's and Ag's filled d levels too high, so such a compound's gap is typically 0.6 to 1.1 eV too narrow, and can close."], "structure": {"cell": {"a": 5.59, "c": 9.546}, "sites": [["Ag", "2a", 0, 0, 0], ["Ag", "2c", 0, 0.5, 0.25], ["Al", "2b", 0, 0, 0.5], ["B", "2d", 0, 0.5, 0.75], ["S", "8g", 0.1821, 0.2784, 0.6353]], "relaxed_in": "r²SCAN", "starting_structure": "a calculated one from the Alexandria database"}, "values": {"formation_energy_with_its_atom_put_in_its_element_eV": 5.17, "the_same_with_no_atom_moved_eV": 5.88, "element_as": "fcc Al (space group Fm-3m)", "change_of_net_moment_muB": 1.0}, "ground_state": {"method": "r²SCAN", "program": "dft", "energy_above_hull_meV_per_atom": 28, "magnetic_order": "none"}, "notes_on_the_results": {"notes": ["Relaxing moves the nearest atoms: 4 S by between 0.79 Å inwards and 0.07 Å outwards. That counts only the distance from the site, and the whole move is up to 1.30 Å. The distances that shorten by 0.4 Å or more, to under 3.6 Å, are 1 Ag–Ag from 3.68 to 2.84 Å, 1 S–S from 3.69 to 2.08 Å, 1 Ag–S from 4.01 to 2.60 Å, 1 Ag–Ag from 3.68 to 3.23 Å, 1 Ag–S from 4.26 to 2.78 Å, 1 Ag–B from 3.68 to 2.85 Å and 8 more, which may include new bonds. Further out, 1 Ag and 1 B move by 0.7 to 1.7 Å.", "The crystal's gap in r²SCAN is 2.56 eV, and the vacancy leaves 1.0 electrons in it, about 0.2 eV above the valence band, and 1.0 empty states in it, about 0.3 eV above the valence band. Further empty levels lie down to about 0.3 eV under the conduction band, and further filled levels lie up to about 0.2 eV above the valence band.", "A learned potential (PET-OMat) gave DFT its first guess. It also pushed the atoms around this vacancy to look for other minima, and the lowest that it reached in that way led DFT to the form that counts. Such a search can miss a still lower one. Three further starting structures for DFT had a new bond between two of the vacancy's anions, or one anion moved into the empty site. Those gave no clearly lower form. Also relaxed: the same site from its first guess, 0.34 eV higher (its largest move is Ag's 0.40 Å and its shortest new contact is Ag–Ag at 3.26 Å); the same site from a starting structure with bonded anions, 0.70 eV higher (its largest move is S's 0.75 Å and its shortest new contact is S–S at 2.22 Å)."]}, "run_times": {"this_property": ["The learned potential PET-OMat, relaxations of a supercell with a vacancy (63 atoms, 1 defect position): 49 s on 16 vCPUs (AMD EPYC).", "r²SCAN relaxation in a fixed cell, 13 runs (9 k-points): from 28 s (63 atoms, 8 steps) to 2.3 min (63 atoms, 23 steps) on 16 vCPUs (AMD EPYC), summing to 14 min.", "r²SCAN single point, 18 runs (63 atoms, spin-polarised): from 22 s (9 k-points) to 75 s (16 k-points) on 16 vCPUs (AMD EPYC), summing to 12 min.", "r²SCAN single point, 2 runs (8 atoms): 6 s (72 k-points) and 7 s (128 k-points) on 4 vCPUs.", "Together these used 7.2 vCPU-hours.", "Its runs, timed or not, include those on the perfect crystal, but not any shared ones behind its element's energy."]}}